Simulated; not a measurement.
{"formula": "KAu2SbS4", "space_group": "I222", "property": "spin–orbit splittings at the band edges", "method": {"name": "r²SCAN with spin–orbit coupling", "program": "dft", "known_error": "In our tests on 11 semiconductors with no atom heavier than tellurium, r²SCAN's split-off energies were typically 5% under the measured ones (in Carrier and Wei, arXiv:cond-mat/0403409), while its gaps are usually too narrow, and its spin splittings have had only one test against measurement (Sakano et al., arXiv:1205.3005)."}, "notes": ["The bands, and so the gap, were made self-consistent with spin–orbit coupling, with no atom moved.", "Coordinates of k are in the reciprocal axes of the conventional cell.", "The remaining notes are on the crystal's structure and ground state.", "Without spin–orbit coupling, a narrow gap in r²SCAN+rVV10 of a compound of Sb, Te, Hg or Tl can be too wide as well as too narrow."], "values": {"r²SCAN_gap_without_the_coupling_eV": 1.16, "r²SCAN_gap_with_the_coupling_eV": 1.11, "valence_top_at": "near k = (0.07, 0, 1)", "conduction_bottom_at": "near k = (0, 0, 0.04)", "valence_spin_splitting_meV": 35, "valence_spin_splitting_coefficient_α_eV_Å": 0.27, "conduction_spin_splitting_meV": 12, "conduction_spin_splitting_coefficient_α_eV_Å": 0.19}, "structure": {"cell": {"a": 6.398, "b": 8.044, "c": 8.287}, "sites": [["K", "2a", 0, 0, 0], ["Au", "4j", 0, 0.5, 0.1799], ["Sb", "2c", 0, 0, 0.5], ["S", "8k", 0.2091, 0.1712, 0.3297]], "relaxed_in": "r²SCAN+rVV10", "starting_structure": "a calculated one from the Alexandria database"}, "ground_state": {"method": "r²SCAN+rVV10", "program": "dft", "energy_above_hull_meV_per_atom": 68, "magnetic_order": "none"}, "notes_on_the_results": {"notes": ["Without the coupling, neither edge is a threefold level that lies clear of the other bands, so no split-off energy is given.", "Spins at the valence edge: the band's two branches lie 35 meV apart. The edge lies 0.066 Å⁻¹ from the zone-boundary point k = (0, 0, 1), where time reversal makes them meet, and 9.4 meV higher than the band there. Near that point they part by 2αk, with a linear coefficient α of 0.27 eV Å along [1 0 0] and 0.19 across it. The spins point towards the point or away from it, in a radial pattern, one way where k lies along [0 1 0] and the other way where it lies across that. Their component along any one axis makes up at most 52% of their squared length, with each direction of k weighted by its splitting squared. Rashba's pattern makes up 0% of the spins' squared length, with the same weights.", "Spins at the conduction edge: the band's two branches lie 12 meV apart. The edge lies 0.032 Å⁻¹ from Γ, where time reversal makes them meet, and 1.4 meV lower than the band there. Near Γ they part by 2αk, with a linear coefficient α of 0.19 eV Å across [0 1 0] and next to nothing along it. The spins turn the opposite way to k as k goes round the point, in Dresselhaus's pattern. Their component along any one axis makes up at most 57% of their squared length, with each direction of k weighted by its splitting squared. Rashba's pattern makes up 0% of the spins' squared length, with the same weights."]}, "run_times": {"this_property": ["r²SCAN single point, 2 runs (8 atoms): 9 s (45 k-points) and 16 s (192 k-points) on 4 vCPUs (Intel Xeon).", "r²SCAN single point with band energies, 2 runs (8 atoms, 45 k-points): 11 s (bands at 17 k-points) and 20 s (bands at 51 k-points) on 4 vCPUs (Intel Xeon).", "r²SCAN+SOC single point with band energies (8 atoms, 45 k-points, with a search for the band edges over many further k-points): 38 s on 16 vCPUs (Intel Xeon).", "Together these used 14 vCPU-minutes."]}}